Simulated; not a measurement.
{"formula": "SrAg4Sn", "space_group": "F-43m", "property": "Mössbauer parameters", "of": {"nucleus": "119Sn"}, "method": {"name": "r²SCAN", "program": "dft", "known_error": "In our tests its isomer shifts missed 27 measured ones by 0.12 mm/s on average, and its splittings were typically a quarter off, and too large for tin(II)."}, "notes": ["The parameters are for atoms at rest. Velocities are for the γ ray of 23.87 keV.", "The isomer shift is against CaSnO₃ or SnO₂, from the density at the nucleus by a straight line that is fitted to the measured shifts of 27 sites. How well it ranks similar crystals hasn't been tested.", "The values leave out spin–orbit coupling.", "The remaining notes are on the crystal's structure and ground state.", "In an intermetallic compound, boride, carbide or silicide of a transition metal, the gap in r²SCAN can be too wide as well as too narrow."], "values": {"sites": {"Sn": {"isomer_shift_mm_per_s": 2.16, "quadrupole_splitting_mm_per_s": 0}}}, "structure": {"cell": {"a": 8.018}, "sites": [["Sr", "4a", 0, 0, 0], ["Ag", "16e", 0.6251, 0.6251, 0.6251], ["Sn", "4c", 0.25, 0.25, 0.25]], "relaxed_in": "r²SCAN", "starting_structure": "a calculated one from the Alexandria database"}, "ground_state": {"method": "r²SCAN", "program": "dft", "energy_above_hull_meV_per_atom": 54, "magnetic_order": "none"}, "notes_on_the_results": {"notes": ["By Löwdin's projections, Sn's valence shell holds 1.53 s and 3.22 p electrons. These counts move charge from anions to cations, so they compare only between sites with like neighbours, and to about 0.03 electron. In a few test crystals an s electron was worth about +3.6 mm/s of shift, and a p electron −0.4."]}, "run_times": {"this_property": ["r²SCAN single point with electric field gradients (6 atoms, 7×7×7 k-mesh): 7 s on 4 vCPUs (AMD EPYC).", "r²SCAN single point (6 atoms, 7×7×7 k-mesh): 8 s on 4 vCPUs (AMD EPYC).", "Together these used 60 vCPU-seconds."]}}